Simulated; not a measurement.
{"formula": "FeNi3Rh", "space_group": "P1", "property": "magnetic ground state among collinear orders", "method": {"name": "r²SCAN", "program": "dft", "known_error": "On metals of V to Ni other than oxides and halides in our tests, it told rightly whether a magnet has a net moment or is an antiferromagnet in 82 of 96, made strong magnets' net moments 14% too large on average, and gave moments to 13 of 22 that have no magnetic order. Its competing phases and elements may have used any of our builds. Put on one zero, their energies agreed within 0.13 meV per atom in nine of ten, but about one magnetic run in fifty ended in another state."}, "notes": ["The moments are spins alone, and a site's is that within a sphere whose radius is about 0.4 of its atom's shortest bond.", "A label such as Fe1 counts that element's sites, in the structure's order.", "Moments that are too large can reverse the polarisation's sign, as they do in iron.", "r²SCAN puts the magnetic metals Cr, Fe and Co too low in energy beside many of their compounds, so one that has been made can seem unstable, most of all where that element is among its competing phases.", "In our tests r²SCAN made most magnetic metals' net moments too large, a few by over half. A weak moment can be several times too large, and even a large one may not be real."], "caution": "Some of these results are doubtful; see the notes after them.", "values": {"magnetic_order": "ferromagnetic", "kind_of_order_is_decided_in_this_method": true, "net_moment_μB_per_formula_unit": 6.12, "magnetisation_T": 1.23, "site_moments_μB": {"Fe1": 3.16, "Fe2": 3.18, "Ni1": 0.87, "Ni2": 0.86, "Ni3": 0.81, "Ni4": 0.84, "Ni5": 0.83, "Ni6": 0.89, "Rh1": 0.82, "Rh2": 0.67}, "spin_polarisation_at_fermi_level_percent": -61, "list_of_orders": [{"order": "parallel spins", "energy_meV_per_magnetic_atom": 0}, {"order": "spins opposed in none of the Fe1–Fe2 pairs at 2.59 Å, all at 4.34 Å and none of the Fe1–Fe1 pairs at 4.39 Å", "energy_meV_per_magnetic_atom": 61}, {"order": "spins opposed in half of the Fe1–Fe2 pairs at 2.59 Å, 1/4 at 4.34 Å and half of the Fe1–Fe1 pairs at 4.39 Å", "energy_meV_per_magnetic_atom": 64}, {"order": "spins opposed in all of the Fe1–Fe2 pairs at 2.59 Å, none at 4.34 Å and none of the Fe1–Fe1 pairs at 4.39 Å", "energy_meV_per_magnetic_atom": 78}]}, "structure": {"cell": {"a": 4.392, "b": 5.089, "c": 5.695, "alpha": 103.09, "beta": 96.94, "gamma": 106.98}, "sites": [["Fe", "1a", 0, 0, 0], ["Fe", "1a", 0.1921, 0.3973, 0.4123], ["Ni", "1a", 0.1979, 0.9086, 0.405], ["Ni", "1a", 0.3915, 0.2911, 0.8049], ["Ni", "1a", 0.3942, 0.8054, 0.8073], ["Ni", "1a", 0.5943, 0.1963, 0.1994], ["Ni", "1a", 0.7908, 0.0984, 0.6073], ["Ni", "1a", 0.9967, 0.489, 0.0063], ["Rh", "1a", 0.5935, 0.6995, 0.1989], ["Rh", "1a", 0.7968, 0.5966, 0.6085]], "relaxed_in": "r²SCAN", "starting_structure": "a calculated one from the Alexandria database"}, "ground_state": {"method": "r²SCAN", "program": "dft", "energy_above_hull_meV_per_atom": 50}, "notes_on_the_results": {"notes": ["By their coarse meshes of k-points, the list's energies can be several meV off.", "The polarisation is averaged over about 0.1 eV, and is negative since it favours the minority spin.", "This is the lowest state found from 20 collinear starts. The list's distances and energies, per Fe or Ni atom, are from rougher runs with fewer k-points, on the structure relaxed from parallel spins. With the two compared states relaxed and with the full k-points, the best other state lies 58 meV per Fe or Ni atom higher. The list leaves out further states, from +66 up.", "The ground state leaves out spin–orbit coupling, which is strong on Rh, and can change or remove the moments, and with them the order and any gap."]}}